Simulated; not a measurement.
{"title": "PH₂* → PH* + H*, at the two atoms of one dimer (Si–PH₂ and Si–H) on Si(001)-2×1, with one P atom in the nearest like top site that isn't bonded to the site", "sort": "decomposition of an adsorbed fragment", "process": "epitaxy on Si from the vapour, or its doping, pretreatment or contamination", "equation": "PH₂* → PH* + H*", "surface": "Si(001)-2×1, with one P atom in the nearest like top site that isn't bonded to the site: rows of dimers, eight to a cell. It is clean but for the reacting site. The site is the two atoms of one dimer (Si and Si), of which the first bears PH₂ and the second H. In the equation, * marks a group on the surface.", "series": [{"series": "decomposition of an adsorbed fragment, as a guest atom changes (reaction: PH₂* → PH* + H*; crystal: Si; face: (001)-2×1; cover of the other sites: none; other atom's group: H; at the two atoms of one dimer (Si–PH₂ and Si–H))", "what_changes": "a guest atom", "here": "with one P atom in the nearest like top site that isn't bonded to the site"}, {"series": "decomposition of an adsorbed fragment, as the reaction changes (crystal: Si; face: (001)-2×1; cover of the other sites: none; site: the two atoms of one dimer; other atom's group: H; a guest atom: with one P atom in the nearest like top site that isn't bonded to the site)", "what_changes": "the reaction", "here": "PH₂* → PH* + H*, at the two atoms of one dimer (Si–PH₂ and Si–H)"}], "method": {"slab": "The slab has 7 atomic layers, and was built at the bulk's r²SCAN+rVV10 lattice constants. Its lowest two layers are held, as is the underside's ending of H. The top's reconstruction and cover were chosen, and weren't tested against others. For this record DFT relaxed all but the 64 held atoms of the slab's 148 (Si₁₁₁P₂H₃₅), in a periodic cell of 15.37 by 15.37 Å at 90° (2.36 nm²) that is 25 Å high.", "dft": "Plane-wave PAW DFT in our DFT code, with a cutoff of 510 eV (around which the plane waves fade out), the single k-point (0.25, 0.25), Gaussian smearing of 0.02 eV and a dipole correction. Structures were converged on r²SCAN+rVV10's own forces, to 0.03 eV/Å unless a doubt says otherwise, by our optimiser, in which a learned potential only chooses the next point. Each energy is then a single point with a search for lower electronic states, magnetic ones included. The values in HSE06-D3(BJ), rev-vdW-DF2 and RPBE are such single points on r²SCAN+rVV10's structures, and not those methods' own minima or saddles. RPBE has no dispersion term, so can put a state that dispersion binds, as it does a large adsorbed molecule, far too high.", "search": "Paths were searched with the potential PET-MAD (PET-MAD-S 1.6, learned from r²SCAN without spin), with D3(BJ) added. From 16 choices of reacting atoms it relaxed 97 poses with the bonds half made, tried to climb from 16 of them to saddles, and drove the bonds from 10 other starts, and found 20 paths, repeats included. The choices were of these sorts: the group's H moves to a surface P atom that is two bonds from its site, and its P atom bonds to a surface Si atom that is bonded to its site; the group's H moves to a surface P atom that is two bonds from its site, and its P atom bonds to a surface Si atom that is two bonds from its site; the group's H moves to a surface P atom that is two bonds from its site, and its P atom bonds to a surface Si atom that is three or more bonds from its site; the group's H moves to a surface Si atom that is two bonds from its site, and its P atom bonds to a surface Si atom that is bonded to its site; the group's H moves to a surface Si atom that is two bonds from its site, and its P atom bonds to a surface P atom that is two bonds from its site; the group's H moves to a surface Si atom that is two bonds from its site, and its P atom bonds to a surface Si atom that is three or more bonds from its site; the group's H moves to a surface Si atom that is three or more bonds from its site, and its P atom bonds to a surface Si atom that is bonded to its site; the group's H moves to a surface Si atom that is three or more bonds from its site, and its P atom bonds to a surface P atom that is two bonds from its site; and 2 more. 6 of the lowest paths were then tried in DFT. The record gives one that runs downhill from the gas if there is one, and otherwise the lowest, preferring those without side reactions. Each saddle has a negative curvature in DFT, and was followed down on both sides. A lower path, or another reaction altogether, may exist.", "zero_point_terms": "They are harmonic, from the vibrations of 13 atoms at and around the reacting bonds, with all the others held. Each is for r²SCAN+rVV10's own states, and needn't suit a method whose value is between others.", "warnings": "The optimiser's points go through the program's interface for dynamics, which can warn of a trajectory's energy whenever the search jumps to an unrelated structure. A real change of electronic state at a given structure shows against its single point, and is then listed as a doubt."}, "known_errors": ["This sort of step missed our check against measurements. Against a barrier that we estimated from the measured lifetime of SiH₃ on Si(001) and an assumed prefactor, with zero-point terms added and the lowest of our mechanisms, r²SCAN+rVV10 was 0.34 eV too low (36% of its size). On the same structures the error was 0.34 eV (37%) in HSE06-D3(BJ), 0.53 eV (56%) in rev-vdW-DF2, 0.40 eV (43%) in RPBE.", "In 94 random steps of this kind, a second search with two to four times the tries found a path more than 0.1 eV lower, or one with no barrier, in 6, where barriers averaged 1.0 eV. Six slower ones hadn't ended, and neither search can find a mechanism that wasn't among its routes.", "On our structures, mostly of non-metals, VASP's single points repeated 133 of r²SCAN+rVV10's barriers to 0.008 eV on average (1% of their mean size), and 159 reaction energies to 0.012 eV (1%). A finer k-mesh moved such values by under 0.01 eV on average (under 1%), and by 0.17 eV at most.", "Energies are electronic ones, extrapolated to no smearing, with no zero-point, thermal or entropy terms and no spin–orbit coupling. They hold for this slab and coverage, and the slab's size wasn't varied for this case."], "doubts": ["Some of these results are doubtful; see the notes after them."], "reacting_bonds": {"site_and_mechanism": "the group's H moves to a surface Si atom that is two bonds from its site, and its P atom bonds to a surface Si atom that is bonded to its site", "bonds_to_form": ["H147–Si15", "P146–Si12"], "bonds_to_break": ["P146–H147"], "bonds_free_to_break_or_stay": ["Si11–Si12"]}, "outcome": "Two saddles were found on the path.", "values": [{"quantity": "barrier", "definition": "The energy of saddle 1 less that of the surface before the step. It's the path's largest rise from a minimum to a later saddle. The path itself starts 0.06 eV above the latter, and no barrier between those two was calculated.", "eV": {"r²SCAN+rVV10": 0.84, "HSE06-D3(BJ)": 1.01, "rev-vdW-DF2": 0.96, "RPBE": 1.02}, "agreement": "The slab's 3 methods with dispersion span 0.17 eV, or 20% of r²SCAN+rVV10's value.", "zero_point_term_to_add_eV": {"r²SCAN+rVV10": -0.11}}, {"quantity": "reverse barrier", "definition": "The energy of saddle 1 less that of the path's end. It's the largest such rise on the way back from the path's end.", "eV": {"r²SCAN+rVV10": 1.06, "HSE06-D3(BJ)": 1.17, "rev-vdW-DF2": 0.92, "RPBE": 0.85}, "agreement": "The slab's 3 methods with dispersion span 0.25 eV, or 24% of r²SCAN+rVV10's value.", "zero_point_term_to_add_eV": {"r²SCAN+rVV10": -0.11}}, {"quantity": "reaction energy", "definition": "The energy of the path's end less that of the surface before the step. It's negative where the step releases energy. The product is the minimum in which this path ends, and may not be the lowest.", "eV": {"r²SCAN+rVV10": -0.22, "HSE06-D3(BJ)": -0.16, "rev-vdW-DF2": 0.04, "RPBE": 0.18}, "agreement": "The slab's 3 methods with dispersion disagree on the sign, and span 0.26 eV, or 118% of r²SCAN+rVV10's value. RPBE, without dispersion, has the opposite sign to r²SCAN+rVV10.", "zero_point_term_to_add_eV": {"r²SCAN+rVV10": 0.0}}, {"quantity": "reaction energy to the lowest product found", "definition": "The same equation's energy, to the lowest product of a separate search over sites and conformers, which was built by rule and relaxed by DFT. No path to that product was calculated. This case's series take this value. Its route or site, before it relaxed: the group's P atom bridges to a Si atom of the next dimer along the row, and what it loses takes that dimer's other atom. In it Si15 is bonded to Si27, P146, Si16 and Si31; Si16 is bonded to H147, Si28, Si32 and Si15; P146 is bonded to H148, Si11 and Si15; H147 is bonded to Si16.", "eV": {"r²SCAN+rVV10": -0.63, "HSE06-D3(BJ)": -0.54, "rev-vdW-DF2": -0.53, "RPBE": -0.45}, "agreement": "The slab's 3 methods with dispersion agree on the sign, and span 0.10 eV, or 16% of r²SCAN+rVV10's value. RPBE, without dispersion, has the same sign as r²SCAN+rVV10."}], "rate_constants": {"about": "log₁₀ of rates in s⁻¹ over one saddle at one site, by harmonic transition-state theory. Each takes its method's energies, and r²SCAN+rVV10's quantum vibrations of the atoms that the zero-point terms cover, with those under 50 cm⁻¹ raised to that. The spread is that of the methods with dispersion. It isn't the whole error, since tunnelling, other paths, anharmonic motion and the other atoms' entropy are left out. None is given where a barrier is too low for the theory, or from a molecule that the method binds by under 3kT. They haven't been checked against measurements, and aren't rates of growth or etching.", "tables": [{"of": "From the surface before the step over saddle 1.", "rates": [{"celsius": 400, "log10_per_second": {"r²SCAN+rVV10": 6.6, "HSE06-D3(BJ)": 5.4, "rev-vdW-DF2": 5.8, "RPBE": 5.3}, "spread_in_decades": 1.2}, {"celsius": 600, "log10_per_second": {"r²SCAN+rVV10": 8.0, "HSE06-D3(BJ)": 7.0, "rev-vdW-DF2": 7.3, "RPBE": 6.9}, "spread_in_decades": 1.0}, {"celsius": 800, "log10_per_second": {"r²SCAN+rVV10": 8.8, "HSE06-D3(BJ)": 8.0, "rev-vdW-DF2": 8.2, "RPBE": 8.0}, "spread_in_decades": 0.8}, {"celsius": 1000, "log10_per_second": {"r²SCAN+rVV10": 9.4, "HSE06-D3(BJ)": 8.7, "rev-vdW-DF2": 8.9, "RPBE": 8.7}, "spread_in_decades": 0.7}]}, {"of": "Backwards from the path's end over saddle 1.", "rates": [{"celsius": 400, "log10_per_second": {"r²SCAN+rVV10": 6.0, "HSE06-D3(BJ)": 5.2, "rev-vdW-DF2": 7.1, "RPBE": 7.6}, "spread_in_decades": 1.9}, {"celsius": 600, "log10_per_second": {"r²SCAN+rVV10": 7.8, "HSE06-D3(BJ)": 7.1, "rev-vdW-DF2": 8.6, "RPBE": 9.0}, "spread_in_decades": 1.5}, {"celsius": 800, "log10_per_second": {"r²SCAN+rVV10": 8.8, "HSE06-D3(BJ)": 8.3, "rev-vdW-DF2": 9.5, "RPBE": 9.9}, "spread_in_decades": 1.2}, {"celsius": 1000, "log10_per_second": {"r²SCAN+rVV10": 9.6, "HSE06-D3(BJ)": 9.2, "rev-vdW-DF2": 10.1, "RPBE": 10.4}, "spread_in_decades": 0.9}]}]}, "notes": ["Where two minima follow each other on the path, the saddle between them wasn't located. They can differ in conformation or in bonding.", "HSE06-D3(BJ)'s values are less sure, since the program warned of the surface before the step, saddle 1, saddle 2 and the path's end (dispersion reference change).", "rev-vdW-DF2's values are less sure, since the program warned of saddle 1 (changed order).", "RPBE's values are less sure, since the program warned of saddle 1 (changed order)."], "states": {"about": "All of these are r²SCAN+rVV10's, unless a key names another method. An atom's number is its place in the cell, and a bonded neighbour is any atom within about 1.3 times the sum of the covalent radii, which at a saddle can be a mere contact. Energies count from the surface before the step, with any arriving gas far away. An imaginary wavenumber is from DFT's curvature along a direction that the optimiser's model gave, so its size is a lower limit. Stiff vibrations are the harmonic ones above 1300 cm⁻¹, of the atoms around the reacting bonds alone. Bader's charges are left out where their basins were doubtful, and on a slab with covalent bonds between like atoms, where their signs can mislead. Löwdin's are on another scale, and are too positive by the electrons that their orbitals miss, as their mean shows. Atoms' moments are Hirshfeld's. A slab's gap and edges are those of the whole thin slab at its k-points, surface states and underside included, so they aren't the material's own. Those points omit Γ, so they can overstate even the slab's gap, and serve only to compare states. The dipole is the whole cell's, and is positive where its positive end is on top.", "in_order": [{"state": "the surface before the step", "is": "a minimum", "energy_eV": 0.0, "lengths_Å": {"H147–Si15": 4.02, "P146–Si12": 3.84, "P146–H147": 1.42, "Si11–Si12": 2.41}, "stiff_vibrations_per_cm": [2160, 2361, 2374], "bonded_neighbours_Å": {"Si11": "P146 2.27, Si27 2.37, Si23 2.38, Si12 2.41", "Si12": "H145 1.49, Si24 2.35, Si28 2.36, Si11 2.41", "Si15": "Si16 2.32, Si31 2.34, Si27 2.35", "P146": "H147 1.42, H148 1.42, Si11 2.27", "H147": "P146 1.42"}, "loewdin_charges_e": {"Si11": 0.14, "Si12": 0.15, "Si15": 0.23, "P146": 0.01, "H147": 0.05, "mean of all atoms": 0.04}, "moments_muB": {"cell": 1.0, "Si8": 0.57}, "gap_eV": {"r²SCAN+rVV10": 0.61, "HSE06-D3(BJ)": 0.98}, "band_edges_from_the_vacuum_eV": {"r²SCAN+rVV10": {"highest_filled": -5.3, "lowest_empty": -4.69}, "HSE06-D3(BJ)": {"highest_filled": -5.46, "lowest_empty": -4.48}}, "dipole_e_Å": -0.29}, {"state": "the path's start", "is": "a minimum", "energy_eV": 0.06, "lengths_Å": {"H147–Si15": 3.75, "P146–Si12": 3.83, "P146–H147": 1.42, "Si11–Si12": 2.41}}, {"state": "saddle 1", "is": "a saddle", "energy_eV": 0.84, "lengths_Å": {"H147–Si15": 1.72, "P146–Si12": 3.79, "P146–H147": 1.84, "Si11–Si12": 2.4}, "angles_deg": {"P146–H147–Si15": 147, "H147–P146–Si12": 87, "Si11–Si12–P146": 35}, "imaginary_wavenumber_per_cm": 1089, "stiff_vibrations_per_cm": [2162, 2336], "bonded_neighbours_Å": {"Si11": "P146 2.28, Si27 2.36, Si12 2.40, Si23 2.41", "Si12": "H145 1.49, Si24 2.35, Si28 2.35, Si11 2.40", "Si15": "H147 1.72, Si27 2.35, Si16 2.40, Si31 2.41", "P146": "H148 1.43, H147 1.84, Si11 2.28", "H147": "Si15 1.72, P146 1.84"}, "loewdin_charges_e": {"Si11": 0.11, "Si12": 0.16, "Si15": 0.1, "P146": 0.0, "H147": -0.02, "mean of all atoms": 0.04}, "moments_muB": {"cell": 1.0, "Si8": 0.56, "Si16": -0.55, "P146": 0.44, "Si15": 0.19}, "gap_eV": {"r²SCAN+rVV10": 0.55, "HSE06-D3(BJ)": 0.92}, "dipole_e_Å": -0.29}, {"state": "intermediate 1", "is": "a minimum", "energy_eV": 0.17, "lengths_Å": {"H147–Si15": 1.49, "P146–Si12": 3.87, "P146–H147": 3.93, "Si11–Si12": 2.41}}, {"state": "intermediate 2", "is": "a minimum", "energy_eV": 0.16, "lengths_Å": {"H147–Si15": 1.49, "P146–Si12": 3.92, "P146–H147": 3.96, "Si11–Si12": 2.42}}, {"state": "saddle 2", "is": "a saddle", "energy_eV": 0.61, "lengths_Å": {"H147–Si15": 1.49, "P146–Si12": 2.66, "P146–H147": 4.3, "Si11–Si12": 2.52}, "angles_deg": {"P146–H147–Si15": 93, "H147–P146–Si12": 91, "Si11–Si12–P146": 50}, "imaginary_wavenumber_per_cm": 207, "stiff_vibrations_per_cm": [2111, 2166, 2329], "bonded_neighbours_Å": {"Si11": "P146 2.21, Si27 2.36, Si23 2.36, Si12 2.52", "Si12": "H145 1.50, Si24 2.35, Si28 2.37, Si11 2.52, P146 2.66", "Si15": "H147 1.49, Si27 2.36, Si31 2.37, Si16 2.40", "P146": "H148 1.43, Si11 2.21, Si12 2.66", "H147": "Si15 1.49"}, "loewdin_charges_e": {"Si11": 0.18, "Si12": 0.22, "Si15": 0.17, "P146": -0.07, "H147": -0.04, "mean of all atoms": 0.04}, "moments_muB": {"cell": 1.0, "Si16": 0.58, "Si8": -0.56, "P146": 0.42, "Si11": 0.17}, "gap_eV": {"r²SCAN+rVV10": 0.24, "HSE06-D3(BJ)": 0.58}, "dipole_e_Å": -0.27}, {"state": "the path's end", "is": "a minimum", "energy_eV": -0.22, "lengths_Å": {"H147–Si15": 1.49, "P146–Si12": 2.27, "P146–H147": 4.36, "Si11–Si12": 3.5}, "stiff_vibrations_per_cm": [2128, 2163, 2340], "bonded_neighbours_Å": {"Si11": "P146 2.26, Si23 2.34, Si27 2.35", "Si12": "H145 1.50, P146 2.27, Si24 2.34, Si28 2.35", "Si15": "H147 1.49, Si27 2.37, Si31 2.37, Si16 2.40", "P146": "H148 1.43, Si11 2.26, Si12 2.27", "H147": "Si15 1.49"}, "loewdin_charges_e": {"Si11": 0.11, "Si12": 0.26, "Si15": 0.16, "P146": -0.07, "H147": -0.04, "mean of all atoms": 0.04}, "moments_muB": {"cell": 1.0, "Si16": -0.58, "Si11": 0.58, "Si8": 0.57}, "gap_eV": {"r²SCAN+rVV10": 0.58, "HSE06-D3(BJ)": 0.95}, "dipole_e_Å": -0.26}]}, "structures": {"about": "Positions in Å of the reacting groups and the atoms that hold them, with the vacuum along +z. The slab is periodic in its plane, so two bonded atoms may be printed a cell apart. The minima and saddles are r²SCAN+rVV10's.", "the path's start": "Si11 8.36 7.62 15.00; Si12 10.77 7.67 15.01; Si15 8.41 11.54 14.85; Si16 10.72 11.51 14.89; Si23 7.84 5.68 13.74; Si24 11.39 5.78 13.76; Si27 7.78 9.56 13.77; Si28 11.41 9.57 13.78; Si31 7.79 13.56 13.82; H145 11.31 7.65 16.40; P146 7.58 7.47 17.13; H147 7.81 8.85 17.40; H148 6.23 7.70 16.74", "saddle 1": "Si11 8.38 7.78 14.98; Si12 10.78 7.71 14.98; Si15 8.34 11.39 14.98; Si16 10.74 11.46 14.95; Si23 7.81 5.73 13.82; Si24 11.39 5.79 13.78; Si27 7.83 9.58 13.57; Si28 11.43 9.59 13.73; Si31 7.76 13.46 13.90; H145 11.32 7.74 16.37; P146 7.70 8.69 16.95; H147 7.94 10.40 16.33; H148 6.34 8.80 16.51", "saddle 2": "Si11 8.40 7.65 14.88; Si12 10.91 7.66 15.06; Si15 8.36 11.56 15.01; Si16 10.75 11.50 14.95; Si23 7.84 5.66 13.74; Si24 11.39 5.76 13.76; Si27 7.77 9.63 13.78; Si28 11.40 9.59 13.77; Si31 7.79 13.52 13.82; H145 11.88 7.69 16.20; P146 9.07 7.44 16.97; H147 7.85 11.52 16.41; H148 9.24 8.85 17.11", "the path's end": "Si11 7.89 7.62 15.04; Si12 11.38 7.68 15.13; Si15 8.35 11.54 15.00; Si16 10.75 11.51 14.95; Si23 7.79 5.67 13.75; Si24 11.43 5.78 13.76; Si27 7.74 9.60 13.78; Si28 11.46 9.60 13.78; Si31 7.79 13.51 13.82; H145 12.61 7.67 15.99; P146 9.59 7.52 16.51; H147 7.86 11.51 16.41; H148 9.56 8.90 16.88"}, "notes_on_the_results": {"doubts": ["In at least one state a bare dimer is flat, with opposed spins, where the clean face's are buckled. ", "The program warned of the lowest product in HSE06-D3(BJ) (dispersion reference change).", "The single point of saddle 1 has a force of 0.14 eV/Å, where the run that made its structure had 0.02.", "The program warned of the electronic state or energy of saddle 1 (changed order).", "The program warned of the electronic state or energy of intermediate 1 (changed order).", "The program warned of the electronic state or energy of intermediate 2 (changed order).", "The program warned of the electronic state or energy of saddle 2 (changed order).", "The program warned of the electronic state or energy of the path's end (changed order)."]}, "run_times": ["relaxations with the learned potential PET-MAD and D3(BJ) (148 atoms): 79 s on 8 vCPUs (AMD EPYC).", "r²SCAN+rVV10 relaxation in our DFT code, with the learned potential PET-MAD choosing the steps, 12 runs (148 atoms): 231 to 1,077 s each on 16 vCPUs (AMD EPYC, Intel Xeon).", "r²SCAN+rVV10 single point in our DFT code, with a search for lower electronic states, 18 runs (148 atoms): 109 to 902 s each on 16 vCPUs (AMD EPYC, Intel Xeon).", "search for the step's paths with the learned potential PET-MAD and D3(BJ) (148 atoms): 2,552 s on 16 vCPUs (AMD EPYC).", "r²SCAN+rVV10 search for saddles and their ends in our DFT code, with the learned potential PET-MAD choosing the steps (148 atoms): 5,844 s on 16 vCPUs (AMD EPYC).", "rev-vdW-DF2 single point in our DFT code, with a search for lower electronic states, 2 runs (148 atoms): 149 to 211 s each on 16 vCPUs (Intel Xeon).", "RPBE single point in our DFT code, with a search for lower electronic states, 2 runs (148 atoms): 101 to 132 s each on 16 vCPUs (AMD EPYC, Intel Xeon).", "HSE06-D3(BJ) single point in our DFT code, with a search for lower electronic states (148 atoms): 21 s on one H200.", "rev-vdW-DF2 single points on 3 structures in our DFT code, with a search for lower electronic states (148 atoms): 770 s on 16 vCPUs (AMD EPYC).", "RPBE single points on 3 structures in our DFT code, with a search for lower electronic states (148 atoms): 603 s on 16 vCPUs (AMD EPYC).", "HSE06-D3(BJ) single points on 3 structures in our DFT code, with a search for lower electronic states (148 atoms): 64 s on one H200.", "r²SCAN+rVV10 force constants by finite differences in our DFT code, 4 runs (148 atoms): 2,258 to 2,427 s each on 16 vCPUs (AMD EPYC).", "search for the lowest product with the learned potential PET-MAD and D3(BJ) (148 atoms): 820 s on 16 vCPUs (AMD EPYC).", "HSE06-D3(BJ) single point in our DFT code, with a search for lower electronic states (148 atoms): 654 s on 16 vCPUs (Intel Xeon)."]}